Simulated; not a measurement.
{"formula": "Fe3Ni2Ir4", "space_group": "C2/m", "property": "relaxed structure and formation energy", "method": {"name": "r²SCAN", "program": "dft", "known_error": "On magnetic metals in our tests, it missed measured formation enthalpies by 0.08 eV per atom and volumes by 2% on average. Its competing phases and elements may have used any of our builds. Put on one zero, their energies agreed within 0.13 meV per atom in nine of ten, but about one magnetic run in fifty ended in another state."}, "notes": ["A learned potential took the relaxation's first steps, and DFT finished it. No distortion of lower symmetry was looked for, except any that an order of spins or orbitals brings, so the crystal may be unstable against one.", "The values with spin–orbit coupling rest on a further run, with no atom moved and the spins started along c. All the others leave it out.", "The hull is built from a list of measured and predicted phases of these elements, in the same method. Most of those were relaxed by a learned potential and then loosely by DFT, which in a few left the potential's cell as it was.", "In our tests the cohesive energies of 22 transition metals missed by 0.4 eV per atom on average, and a compound carries its elements' errors in proportion.", "The states at the Fermi level are averaged over about 0.1 eV.", "A label such as Fe1 counts that element's sites, in the structure's order.", "The formation energy is relative to ferromagnetic bcc Fe, ferromagnetic fcc Ni and fcc Ir.", "Our list of phases has no other structure of this formula, so none was compared.", "r²SCAN puts the magnetic metals Cr, Fe and Co too low in energy beside many of their compounds, so one that has been made can seem unstable, most of all where that element is among its competing phases. In our tests, the formation energies of CoSb, Co₂P, Zr₂Co, HfCo₂, FeGe, FeSi and Cr₃Si lay about 0.1 to 0.2 eV per atom above measured ones, but those of Pt's alloys with Cr or Fe (CrPt₃, FePt, FePt₃ and Fe₃Pt) lay about as far below.", "r²SCAN can give a metal moments that are too large, or that the real one lacks, and can choose the wrong order."], "structure": {"cell": {"a": 13.576, "b": 2.69, "c": 7, "beta": 115.26}, "sites": [["Fe", "2a", 0, 0, 0], ["Fe", "4i", 0.1464, 0, 0.671], ["Ni", "4i", 0.3308, 0, 0.0086], ["Ir", "4i", 0.1893, 0, 0.3239], ["Ir", "4i", 0.4809, 0, 0.6722]], "relaxed_in": "r²SCAN", "before_relaxation": {"source": "a calculated one from the Alexandria database", "space_group": "C2/m", "cell": {"a": 13.668, "b": 2.689, "c": 7.017, "beta": 115.16}, "sites": [["Fe", "2a", 0, 0, 0], ["Fe", "4i", 0.148, 0, 0.6716], ["Ni", "4i", 0.3312, 0, 0.0029], ["Ir", "4i", 0.1876, 0, 0.3275], ["Ir", "4i", 0.4823, 0, 0.6714]]}}, "values": {"formation_energy_eV_per_atom": -0.045, "energy_above_hull_meV_per_atom": 102, "cohesive_energy_eV_per_atom": 5.8, "band_gap_eV": 0.0, "states_at_fermi_level_per_eV_per_atom": 0.84, "unenhanced_sommerfeld_coefficient_mJ_per_K2_per_mol_of_atoms": 1.98, "density_g_per_cm3": 15.14, "volume_Å3_per_atom": 12.84, "magnetic_order": "antiferromagnetic", "kind_of_order_is_decided_in_this_method": true, "net_moment_μB_per_formula_unit": 0.0, "formation_energy_with_spin_orbit_eV_per_atom": -0.051, "band_gap_with_spin_orbit_eV": 0.0, "states_at_fermi_level_with_spin_orbit_per_eV_per_atom": 0.86, "dimensions_of_bonding": 3, "is_polar": false, "nearest_neighbours_Å": {"Fe–Ni": 2.52, "Fe–Ir": 2.58}, "neighbours": {"Fe1": "6 Ir (4 at 2.58 and 2 at 2.60 Å), 4 Ni at 2.68 Å and 2 Fe at 2.69 Å [cuboctahedron]", "Fe2": "3 Ni (2 at 2.52 and 1 at 2.61 Å), 7 Ir at 2.59 to 2.73 Å and 2 Fe at 2.69 Å [anticuboctahedron]", "Ni": "5 Fe (2 at 2.52, 1 at 2.61 and 2 at 2.68 Å), 4 Ni (2 at 2.53 and 2 at 2.69 Å) and 3 Ir (1 at 2.58 and 2 at 2.60 Å) [cuboctahedron]", "Ir1": "4 Fe (2 at 2.59, 1 at 2.60 and 1 at 2.73 Å), 2 Ni at 2.60 Å and 6 Ir (2 at 2.67, 2 at 2.68 and 2 at 2.69 Å) [anticuboctahedron]", "Ir2": "6 Fe (2 at 2.58, 2 at 2.62 and 2 at 2.65 Å), 1 Ni at 2.58 Å and 5 Ir (1 at 2.67, 2 at 2.68 and 2 at 2.69 Å) [anticuboctahedron]"}, "lowest_mixture_of_other_formulas": [{"formula": "FeIr", "space_group": "Pm-3m", "share_of_atoms": 0.457, "formation_energy_eV_per_atom": -0.2, "structure_is_by_analogy": true}, {"formula": "FeNi3", "space_group": "Pm-3m", "share_of_atoms": 0.296, "formation_energy_eV_per_atom": -0.13, "structure_is_from": "the Materials Project"}, {"formula": "FeIr7", "space_group": "Fm-3m", "share_of_atoms": 0.247, "formation_energy_eV_per_atom": -0.071, "structure_is_from": "Alexandria"}], "energy_above_that_mixture_meV_per_atom": 102}, "run_times": {"relaxation_and_ground_state": ["The learned potential PET-OMat, first guess at the structure, which DFT may not use (9 atoms): 11 s on 4 vCPUs (AMD EPYC).", "r²SCAN single point, 2 runs (9 atoms): 30 s (80 k-points, spin-polarised) and 30 s (450 k-points, light settings) on 4 vCPUs (Intel Xeon).", "r²SCAN single point, 19 runs (spin-polarised): from 8 s (9 atoms, 450 k-points, light settings) to 76 s (18 atoms, 240 k-points, light settings) on 16 vCPUs, summing to 7.8 min.", "r²SCAN relaxation, 3 runs (spin-polarised): from 17 s (18 atoms, 192 k-points, 5 steps) to 34 s (18 atoms, 175 k-points, 6 steps) on 16 vCPUs (AMD EPYC), summing to 77 s.", "r²SCAN single point with band energies (18 atoms, 432 k-points, bands at 261 k-points, spin-polarised): 88 s on 16 vCPUs (AMD EPYC).", "r²SCAN single point with density of states (18 atoms, 96 k-points, 768-point k-mesh for the density of states, spin-polarised): 29 s on 16 vCPUs (AMD EPYC).", "r²SCAN+SOC single point with density of states (18 atoms, 96 k-points, 768-point k-mesh for the density of states): 2.5 min on 16 vCPUs (AMD EPYC).", "Together these used 3.7 vCPU-hours."]}}